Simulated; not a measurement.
{"formula": "Pd12Sn3Sb", "space_group": "P4/mmm", "property": "orbital make-up of the electronic states", "method": {"name": "r²SCAN, with Löwdin's projections of the states", "program": "our DFT code", "known_error": "In our tests on 61 crystals, our DFT code and VASP agreed within 0.05 eV on a centre and 1 point on a share nine times in ten, but another choice of orbitals often changes a share by 10 to 60% of itself, and typically moves a centre by 0.1 eV, or by 0.3 for an early metal's d and 0.7 for a metal's p."}, "notes": ["Our DFT code projects the states on free atoms' orbitals, made orthogonal by Löwdin's method, and our own script averages over energy, so counts and shares are approximate.", "A shell's centre is the mean energy of the middle 80% of its filled states, over all its element's atoms, and its marks are the means around their 10% and 90% points. Its count includes its share of the bonds, so a formally empty shell has one too.", "Energies are from the Fermi level, and states are counted down to −12 eV, or −17 for Sn 5s, Sn 5p, Sb 5s and Sb 5p. A shell may have gaps between its marks, so its centre is a mean and needn't be a level. Weight in a distant band can pull a mark far out, and the centre too.", "Densities of states are of both spins, and are converged to about 5%, except beside narrow peaks and in dips. Those at the Fermi level are averaged over about 0.1 eV, so beside a steep edge they take in its tail.", "The rest of the states lies in shells that aren't named, such as most elements' outer s, or in no orbital, as between the atoms. Most metals' empty p shells aren't projected on, so their neighbours' counts and shares take in part of that weight.", "These states are calculated without spin–orbit coupling, which would split Sb 5p and Sn 5p."], "values": {"filled_shells": {"Pd 4d": {"electrons_per_atom": 9.4, "centre_eV": -3.11, "lower_mark_eV": -5.1, "upper_mark_eV": -1.3}, "Sn 5s": {"electrons_per_atom": 1.4, "centre_eV": -7.9, "lower_mark_eV": -9.8, "upper_mark_eV": -1.3}, "Sn 5p": {"electrons_per_atom": 2.4, "centre_eV": -4.56, "lower_mark_eV": -6.2, "upper_mark_eV": -1.7}, "Sb 5s": {"electrons_per_atom": 1.6, "centre_eV": -10.15, "lower_mark_eV": -11.8, "upper_mark_eV": -1.8}, "Sb 5p": {"electrons_per_atom": 3.0, "centre_eV": -5.15, "lower_mark_eV": -6.6, "upper_mark_eV": -1.7}}, "states_at_the_fermi_level_per_eV_per_atom": 0.21, "mean_states_per_eV_per_atom_in_ranges_from_the_fermi_level": {"−1.5 to 0 eV": 0.66, "−0.3 to 0 eV": 0.13, "0 to 0.3 eV": 0.35, "0 to 1.5 eV": 0.42}, "shares_at_the_fermi_level_percent": {"Pd 4d": 51, "Sn 5p": 16, "Sb 5p": 14, "Sn 5s": 1, "Sb 5s": 1, "the rest": 18}, "states_at_the_fermi_level_per_eV_per_atom_of_its_element": {"Pd 4d": 0.14, "Sn 5s": 0.013, "Sn 5p": 0.18, "Sb 5s": 0.027, "Sb 5p": 0.48}}, "structure": {"cell": {"a": 4.008, "c": 15.999}, "sites": [["Pd", "1a", 0, 0, 0], ["Pd", "1b", 0, 0, 0.5], ["Pd", "2g", 0, 0, 0.2507], ["Pd", "4i", 0, 0.5, 0.125], ["Pd", "4i", 0, 0.5, 0.3749], ["Sn", "1c", 0.5, 0.5, 0], ["Sn", "2h", 0.5, 0.5, 0.2481], ["Sb", "1d", 0.5, 0.5, 0.5]], "relaxed_in": "r²SCAN", "starting_structure": "a calculated one from the Alexandria database"}, "ground_state": {"method": "r²SCAN", "program": "our DFT code", "energy_above_hull_meV_per_atom": 11, "magnetic_order": "none"}, "notes_on_the_results": {"notes": ["Within 1.5 eV of the Fermi level the density of states, per eV and atom and averaged over about 0.1 eV, is highest (1.39) at the lower end of that range. Within 1.5 eV of the Fermi level it is lowest (0.079) at −0.35 eV."]}, "run_times": {"this_property": ["Our DFT code, r²SCAN single point with density of states (16 atoms, 243 k-points, 1,280-point k-mesh for the density of states): 23 s on 16 vCPUs (AMD EPYC)."]}}